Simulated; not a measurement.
{"property": "how strain changes a point defect's energies", "host": "rock-salt TiC", "formula": "TiC", "defect": "Co on a site of Ti", "symbol": "Co_Ti", "method": "Plane-wave PAW DFT, in a supercell of 128 sites with 6×6×6 k-points, Methfessel–Paxton smearing of 0.2 eV and the defect's own symmetry, at 0 K and without vibrations, dispersion or spin–orbit coupling. It started on that site and was rattled and relaxed, and no other site was searched. PBEsol relaxed the atoms to 0.005 eV/Å without strain, and to 0.01 at each strain of the series. r²SCAN and RPBE each moved the atoms again, without strain. Each method has its own lattice and elastic constants, and its cutoff's middle is 390 eV in PBEsol, 570 eV in r²SCAN and 390 eV in RPBE. Each relaxed cell was searched for lower electronic states of that symmetry. A strained one starts from the unstrained structure and magnetic order, so another form may come lower under strain. Dipoles come from the stress less the perfect supercell's, averaged over the defect's own symmetry.", "known_error": "On about 4×4×4 k-points the main method (PBEsol, or RPBE in Fe, Co and Ni) missed 63 measured volumes of solutes and vacancies in elemental metals by just over 25% of their mean size on average, with every clear sign right, which narrowly fails a mark that was set beforehand. It was worst in iron and for both vacancies that were checked, whose contractions came out about twice the measured ones. No compound was checked. The series' departures from straight lines depend on the k-mesh, and are unsure.", "definitions": "Strain and stress are positive in tension. The conventional cell's a lies along x and its b in the plane of x and y, and tensors are listed as xx, yy, zz, yz, xz and xy. The elastic dipole is minus the formation energy's slope in the strain, with the atoms' chemical potentials fixed. The relaxation volume is that energy's slope in the pressure, where 1 Å³ is 6.24 meV/GPa. It's the crystal's change of volume at a fixed number of sites. An atom's listed neighbours are only its nearest, and may leave out bonds that are over about a tenth longer. Under biaxial strain the crystal is a film on the named plane with a free face, and under uniaxial stress a bar along the named direction with free sides, both by linear elasticity.", "notes": [], "host_crystal": {"space_group": "Fm-3m", "a_b_c_Å": {"PBEsol": [4.293, 4.293, 4.293], "r²SCAN": [4.328, 4.328, 4.328], "RPBE": [4.359, 4.359, 4.359]}, "volume_per_atom_Å3": {"PBEsol": 9.89, "r²SCAN": 10.13, "RPBE": 10.36}, "bulk_modulus_GPa": {"PBEsol": 268, "r²SCAN": 263, "RPBE": 238}, "elastic_constants_in_PBEsol_GPa": {"C11": 556, "C12": 124, "C44": 173}}, "structure_in_PBEsol": {"point_group_within_0.04_Å": "m-3m", "in_words": "One Co has 6 C at 2.11 Å, and lies on a site of Ti, which in the perfect crystal has 6 neighbours at a mean 2.15 Å.", "nearest_atoms_Å": ["Co 0.00 0.00 0.00", "C 2.11 0.00 0.00", "C 0.00 0.00 -2.11", "C 0.00 0.00 2.11", "C 0.00 -2.11 0.00", "C 0.00 2.11 0.00", "C -2.11 0.00 0.00"]}, "Bader_charges_and_volumes_in_PBEsol": "Co +0.73 e and 9.0 Å³; the perfect host's C -1.66 e and 11.8 Å³; the perfect host's Ti +1.66 e and 8.0 Å³", "elastic_dipole_eV": {"PBEsol": [-6.3, -6.3, -6.3, 0.0, 0.0, 0.0], "r²SCAN": [-6.2, -6.2, -6.2, 0.0, 0.0, 0.0], "RPBE": [-5.5, -5.5, -5.5, 0.0, 0.0, 0.0]}, "relaxation_volume_Å3": {"PBEsol": -3.8, "r²SCAN": -3.8, "RPBE": -3.7}, "slopes_of_the_formation_energy": {"meV_per_%_of_biaxial_strain": {"(0 0 1)": {"PBEsol": 99, "r²SCAN": 94, "RPBE": 83}}, "meV_per_%_of_strain_under_uniaxial_stress": {"[1 0 0]": {"PBEsol": 40, "r²SCAN": 38, "RPBE": 33}}}, "agreement_of_the_methods": "Each of the defect's volumes and slopes has 3 methods. Of the 3 that aren't close to zero, they agree on every sign, and their range is a median 16% of the largest size.", "series_in_PBEsol": {"hydrostatic_pressure": {"volume_change_%": [-1.5, 0.0, 1.5], "pressure_GPa": [4.15, 0.0, -3.89], "defect": {"change_in_formation_energy_meV": [-98, 0, 93], "mean_distance_from_Co_to_its_6_nearest_C_Å": [2.101, 2.112, 2.124]}}, "biaxial_strain_on_(0 0 1)": {"strain_%": [-2.0, -1.0, 0.0, 1.0, 2.0], "stress_GPa": [-14.02, -6.61, 0.0, 5.9, 11.16], "volume_change_per_unit_strain": 1.55, "defect": {"change_in_formation_energy_meV": [-223, -105, 0, 93, 175], "mean_distance_from_Co_to_its_6_nearest_C_Å": [2.088, 2.1, 2.112, 2.124, 2.137]}}, "uniaxial_stress_along_[1 0 0]": {"strain_%": [-1.0, 0.0, 1.0], "stress_GPa": [-5.38, 0.0, 4.84], "volume_change_per_unit_strain": 0.64, "defect": {"change_in_formation_energy_meV": [-43, 0, 38], "mean_distance_from_Co_to_its_6_nearest_C_Å": [2.107, 2.112, 2.117]}}}, "run_times": ["PBEsol relaxation, in the DFT code (128 atoms): 72 s on 32 vCPUs (AMD EPYC 9755).", "PBEsol relaxation and search for lower states of the perfect supercell, in the DFT code (128 atoms): 54 s on 32 vCPUs (AMD EPYC).", "PBEsol relaxation and search for lower states, in the DFT code (128 atoms): 292 s on 32 vCPUs (Intel Xeon).", "PBEsol relaxations and searches for lower states under strain of the perfect supercell, in the DFT code, 3 runs (128 atoms): 163 to 793 s each on 32 vCPUs (AMD EPYC).", "PBEsol relaxations and searches for lower states under strain, in the DFT code, 3 runs (128 atoms): 531 to 843 s each on 32 vCPUs (AMD EPYC, Intel Xeon).", "r²SCAN relaxation and search for lower states of the perfect supercell, in the DFT code (128 atoms): 175 s on 32 vCPUs (Intel Xeon).", "r²SCAN relaxation and search for lower states, in the DFT code (128 atoms): 423 s on 32 vCPUs (AMD EPYC 9755).", "RPBE relaxation and search for lower states of the perfect supercell, in the DFT code (128 atoms): 79 s on 32 vCPUs (AMD EPYC).", "RPBE relaxation and search for lower states, in the DFT code (128 atoms): 221 s on 32 vCPUs (Intel Xeon)."]}